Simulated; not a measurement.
{"material": "HfO2 with Sc on 6.25% of the cation sites and Nb on 6.25% of the cation sites, stress-free", "series": ["Fluorite oxides with 2 Sc on cation sites and 2 Nb on cation sites, in a cell of 32 formula units, stress-free: the host changes", "HfO2 with 2 X on cation sites and 2 Nb on cation sites, in a cell of 32 formula units, stress-free: the element X changes", "HfO2 with n Sc on cation sites and n Nb on cation sites, in a cell of 32 formula units, stress-free: the number n changes", "HfO2 with 2 Sc on cation sites and 2 X on cation sites, in a cell of 32 formula units, stress-free: the element X changes"], "method": "Plane-wave PAW DFT in our DFT code, with static nuclei, in a neutral periodic cell of 32 formula units, Hf28Sc2Nb2O64. Structures were searched with the learned potential PET-MAD, which also proposed the steps, and relaxed on r²SCAN+rVV10's forces at the k-point (¼, ¼, ¼). Values in r²SCAN, PBEsol and LDA are each relaxed again in that functional, on its own lattice, and HSE06's are single points on the r²SCAN+rVV10 structures. Energies, gaps and charges are taken on four k-points that include Γ, after a search for lower electronic states, which also tries spin in the main method, and in the others if the gap is narrow. A gap is between the last filled and the first empty level there, a defect's included. The smooth cutoff is centred at 570 eV, or 510 eV in HSE06. The cell's edges are free and its angles held. The polar phase's long axis is a, its polar and spacer layers alternate along b, and its polar axis is c. Space groups are those of the pure oxides. The starting state was tested for a plateau by relaxing its atoms further, towards 0.001 eV/Å, and then its cell if they moved, and any fall of over 0.5 meV per formula unit was kept. The reversed states and any minimum on a route weren't tested so. The cations are in one fixed quasi-random arrangement. Coordinations are Hoppe's effective ones, with their weighted bond lengths. The dopants' and vacancies' sites aren't searched again in the reversed state, so it can differ in energy. Uniform reversal is a climbing elastic band on which the rows of anions along c are held in step, as is the ions' net shift along a and b. The atoms are otherwise free. A barrier is its top over the starting state. That top wasn't tested for a second unstable direction, so a lower way may lie beside it. The polarisation is half the charge that a reversal moves along c, by Berry phases. Those phases, and the images' and the reversed state's energies, are at (¼, ¼, ¼). The steepest slope is the field along c at which the band's own path would run downhill throughout. Nothing is relaxed in a field, so it only estimates the intrinsic coercive field. Real films switch by nuclei and moving walls, at lower fields. The free path holds no atoms, and its barrier depends on the cell's size. It was searched with PET-MAD, on which its way between the saddles rests. The other methods have only the saddle that is highest in the main one.", "known_errors": ["The checks against measurements give mean differences, for r²SCAN+rVV10 unless another method is named. Our marks were set beforehand. A value's is in brackets, and changes between compositions or stresses have to be within 50% of their size, with 80% going the right way.", "The polarisation by the tetragonal route, against spontaneous ones inferred from Y-doped HfO2 films: 12% off on 3 values (mark 20%). This met our marks.", "That polarisation, against √3 times the remanent one of (111) HfO2 films with Ce, Y or Zr: 2.1 times as large on 5 values (mark 20%); the changes are 46% off; 2 of 2 go the right way. This missed our marks. A remanent value counts only the part of a film that is polar and switches.", "The steepest slope of a uniform reversal's energy against its polarisation, on the route where it's least, against the coercive fields along c of (111) HfO2 films with Ce, Y or Zr: 7.7 times as large on 5 values (mark 50%). This missed our marks. Films switch by nuclei and moving walls.", "Barriers have no measured values. Other dopants weren't checked, nor the effects of vacancies or strain.", "VASP's r²SCAN+rVV10 differs by 4% on 22 barriers (of 74 meV per formula unit on average).", "In undoped crystals, on 24 barriers (of 106 meV per formula unit on average), the differences from the RPA are 5% for r²SCAN+rVV10, 7% for r²SCAN, 5% for PBEsol, 9% for LDA and 12% for HSE06.", "The free path is searched twice, the second time harder, and the lower sound one is kept. ", "Our DFT code warns that the Berry phases' mesh is coarse, but 2×2×4 k-points changed 15 polarisations by 0.3% at most.", "Another quasi-random arrangement of the dopants changed 48 uniform barriers by 11% on average, and 37 meV per formula unit at most."], "starting_state": {"r²SCAN+rVV10": {"a_b_c_A": [5.224, 5.006, 5.035], "volume_per_cation_site_A3": 32.92, "by_element": {"Sc": {"coordination": 6.6, "bond_A": 2.153, "bader_charge_e": 2.13}, "Hf": {"coordination": 6.8, "bond_A": 2.129, "bader_charge_e": 2.73}, "Nb": {"coordination": 6.6, "bond_A": 2.044, "bader_charge_e": 2.88}, "O": {"coordination": 3.4, "bond_A": 2.123, "bader_charge_e": -1.35}}, "mean_anion_shifts_from_fluorite_A": {"tetragonal_along_a": 0.353, "polar_along_c": 0.285, "antipolar_along_c": 0.285}}, "gap_eV": {"r²SCAN+rVV10": 3.57, "HSE06": 4.68}}, "uniform_reversal": {"by the tetragonal structure": {"motion": "The threefold oxygens go back through their fluorite sites, and the same layers end polar.", "barrier_meV_per_formula_unit": {"r²SCAN+rVV10": 78.4, "r²SCAN": 75.8, "PBEsol": 74.5, "LDA": 75.7, "HSE06": 70.1}, "polarisation_uC_per_cm2": {"r²SCAN+rVV10": 54.5, "r²SCAN": 52.6, "PBEsol": 55.1, "LDA": 57.6}, "steepest_slope_as_a_field_there_and_back_MV_per_cm": {"r²SCAN+rVV10": [18.4, 18.7], "r²SCAN": [17.6, 18.2], "PBEsol": [17.9, 18.1], "LDA": [19.0, 19.2]}, "reversed_state's_energy_meV_per_formula_unit": {"r²SCAN+rVV10": -0.7, "r²SCAN": -0.5, "PBEsol": -0.6, "LDA": -0.8}, "r²SCAN+rVV10": {"tetragonal_minimum": "yes", "anions'_mean_travel_against_the_cations_A": 0.572, "effective_charge_of_an_anion_over_that_travel_e": -1.96, "images": {"charge_switched_uC_per_cm2": [0.0, 7.3, 14.8, 23.2, 34.4, 44.3, 56.9, 67.1, 74.8, 86.5, 94.8, 102.0, 109.1], "energy_meV_per_formula_unit": [0.0, 11.6, 38.2, 65.8, 78.4, 74.7, 69.6, 73.6, 76.4, 64.0, 35.7, 10.3, -0.7], "largest_force_left_eV_per_A": 0.04}}, "top": {"r²SCAN+rVV10": {"a_b_c_A": [5.206, 5.043, 5.049], "volume_per_cation_site_A3": 33.14, "by_element": {"Sc": {"coordination": 6.0, "bond_A": 2.136, "bader_charge_e": 2.14}, "Hf": {"coordination": 6.4, "bond_A": 2.123, "bader_charge_e": 2.74}, "Nb": {"coordination": 5.2, "bond_A": 1.98, "bader_charge_e": 2.87}, "O": {"coordination": 3.1, "bond_A": 2.112, "bader_charge_e": -1.35}}, "mean_anion_shifts_from_fluorite_A": {"tetragonal_along_a": 0.306, "polar_along_c": 0.097, "antipolar_along_c": 0.077}}, "gap_eV": {"r²SCAN+rVV10": 3.74, "HSE06": 4.86}}}, "with the layers changing roles": {"motion": "The spacer layers turn polar as the polar ones turn into spacers. Halfway is the Pbcn structure, or the tetragonal one where the antipolar shift vanishes.", "barrier_meV_per_formula_unit": {"r²SCAN+rVV10": 83.8, "r²SCAN": 57.4, "PBEsol": 81.9, "LDA": 126.1, "HSE06": 43.6}, "HSE06_along_the_band": {"about": "The r²SCAN+rVV10 top is image 8, where the start is 0. HSE06 was run on each inner image whose r²SCAN+rVV10 energy over the start is positive and exceeds 80% of HSE06's at that top, and its highest counts as its top. Its own path wasn't relaxed.", "energy_by_image_meV_per_formula_unit": {"2": 28.5, "3": 41.7, "4": 38.4, "5": 8.9, "6": -14.1, "7": 8.9, "8": 40.1, "9": 43.6, "10": 30.7}}, "another_way": "In r²SCAN+rVV10 this band keeps an antipolar shift halfway, as the Pbcn structure does. A second band to the same state, begun by the tetragonal structure, has a barrier of 79.6 meV per formula unit. So this route's other values aren't for the lowest way to that state.", "polarisation_uC_per_cm2": {"r²SCAN+rVV10": 54.5, "r²SCAN": 52.4, "PBEsol": 54.9, "LDA": 57.5}, "steepest_slope_as_a_field_there_and_back_MV_per_cm": {"r²SCAN+rVV10": [15.6, 15.5], "r²SCAN": [18.4, 19.6], "PBEsol": [15.3, 15.1], "LDA": [20.6, 20.4]}, "reversed_state's_energy_meV_per_formula_unit": {"r²SCAN+rVV10": 1.2, "r²SCAN": 1.3, "PBEsol": 1.2, "LDA": 1.1}, "antipolar_shift_near_halfway_A": {"r²SCAN+rVV10": 0.4, "r²SCAN": 0.4, "PBEsol": 0.4, "LDA": 0.39}, "r²SCAN+rVV10": {"anions'_mean_travel_against_the_cations_A": 0.572, "effective_charge_of_an_anion_over_that_travel_e": -1.96, "images": {"charge_switched_uC_per_cm2": [0.0, 10.5, 21.5, 30.7, 38.7, 48.5, 54.2, 59.7, 69.8, 77.4, 86.9, 98.3, 109.0], "energy_meV_per_formula_unit": [0.0, 15.6, 49.7, 74.4, 83.0, 69.5, 57.0, 69.5, 83.9, 76.4, 51.6, 16.7, 1.2], "largest_force_left_eV_per_A": 0.04}}, "top": {"r²SCAN+rVV10": {"a_b_c_A": [5.493, 4.984, 5.105], "volume_per_cation_site_A3": 34.94, "by_element": {"Sc": {"coordination": 5.9, "bond_A": 2.117, "bader_charge_e": 2.14}, "Hf": {"coordination": 5.8, "bond_A": 2.084, "bader_charge_e": 2.74}, "Nb": {"coordination": 5.5, "bond_A": 1.982, "bader_charge_e": 2.9}, "O": {"coordination": 2.9, "bond_A": 2.078, "bader_charge_e": -1.35}}, "mean_anion_shifts_from_fluorite_A": {"tetragonal_along_a": 0.479, "polar_along_c": -0.093, "antipolar_along_c": 0.308}}, "gap_eV": {"r²SCAN+rVV10": 3.98, "HSE06": 5.1}}}, "across the cation planes": {"motion": "The threefold oxygens go on through a plane of cations, by the Pbcm structure. That moves charge the opposite way to the other two routes.", "barrier_meV_per_formula_unit": {"r²SCAN+rVV10": 156.7, "r²SCAN": 169.5, "PBEsol": 158.3, "LDA": 155.3, "HSE06": 186.0}, "polarisation_uC_per_cm2": {"r²SCAN+rVV10": 68.1, "r²SCAN": 69.3, "PBEsol": 67.7, "LDA": 67.2}, "steepest_slope_as_a_field_there_and_back_MV_per_cm": {"r²SCAN+rVV10": [17.1, 17.0], "r²SCAN": [18.0, 17.8], "PBEsol": [17.7, 17.5], "LDA": [18.2, 18.0]}, "reversed_state's_energy_meV_per_formula_unit": {"r²SCAN+rVV10": 1.1, "r²SCAN": 1.3, "PBEsol": 1.2, "LDA": 0.9}, "r²SCAN+rVV10": {"anions'_mean_travel_against_the_cations_A": 0.688, "effective_charge_of_an_anion_over_that_travel_e": -2.03, "images": {"charge_switched_uC_per_cm2": [0.0, 8.3, 19.2, 33.3, 49.7, 67.7, 86.0, 102.6, 116.7, 127.7, 136.1], "energy_meV_per_formula_unit": [0.0, 10.1, 42.7, 91.9, 137.6, 156.6, 137.5, 92.3, 43.8, 11.1, 1.1], "largest_force_left_eV_per_A": 0.04}}, "top": {"r²SCAN+rVV10": {"a_b_c_A": [5.249, 4.959, 4.942], "volume_per_cation_site_A3": 32.16, "by_element": {"Sc": {"coordination": 5.8, "bond_A": 2.117, "bader_charge_e": 2.12}, "Hf": {"coordination": 6.2, "bond_A": 2.116, "bader_charge_e": 2.72}, "Nb": {"coordination": 5.7, "bond_A": 1.996, "bader_charge_e": 2.86}, "O": {"coordination": 3.1, "bond_A": 2.093, "bader_charge_e": -1.34}}, "mean_anion_shifts_from_fluorite_A": {"tetragonal_along_a": 0.367, "polar_along_c": 0.616, "antipolar_along_c": 0.616}}, "gap_eV": {"r²SCAN+rVV10": 3.72, "HSE06": 4.73}}}}, "easiest_uniform_route": {"r²SCAN+rVV10": "by the tetragonal structure or with the layers changing roles (within 2 meV)", "r²SCAN": "with the layers changing roles", "note": "r²SCAN+rVV10 counts the second band with the layers changing roles. The other methods have only the first bands."}, "lowest_free_path_found": {"search": "PET-MAD relaxed 14 paths, towards 3 reversed states. The one that was kept, by its r²SCAN+rVV10 top, began as the route across the cation planes, taken by single rows of oxygen. It has 3 high summits in PET-MAD, of which r²SCAN+rVV10 refined 2. No path began from the second, lower band with the layers changing roles, which might have led to a lower one.", "barrier_meV_per_formula_unit": {"r²SCAN+rVV10": 54.5, "PBEsol": 53.9, "LDA": 53.4}, "PET-MAD": {"deepest_well_on_the_way_under_both_polar_states_meV_per_formula_unit": 14}, "r²SCAN+rVV10": {"barrier_eV_per_cell": 1.74, "barrier_over_the_lowest_uniform_one": 0.7, "rows_of_oxygen_at_the_top": {"under a fifth of the way": 0, "on their way": 2, "over four fifths of the way": 6}}, "top": {"r²SCAN+rVV10": {"a_b_c_A": [5.216, 4.98, 5.031], "volume_per_cation_site_A3": 32.67, "by_element": {"Sc": {"coordination": 6.3, "bond_A": 2.139, "bader_charge_e": 2.13}, "Hf": {"coordination": 6.7, "bond_A": 2.129, "bader_charge_e": 2.73}, "Nb": {"coordination": 6.2, "bond_A": 2.024, "bader_charge_e": 2.87}, "O": {"coordination": 3.3, "bond_A": 2.117, "bader_charge_e": -1.35}}, "mean_anion_shifts_from_fluorite_A": {"tetragonal_along_a": 0.317, "polar_along_c": 0.846, "antipolar_along_c": 0.842}}, "gap_eV": {"r²SCAN+rVV10": 3.61, "HSE06": 4.72}}}, "changes": {"from": "HfO2, stress-free", "the barrier to uniform reversal by the tetragonal structure, in meV per formula unit": {"r²SCAN+rVV10": -7.2, "r²SCAN": -8.8, "PBEsol": -5.3, "LDA": -3.2, "HSE06": -10.1, "methods_agree_on_the_sign": "yes"}, "the barrier to uniform reversal with the layers changing roles, in meV per formula unit": {"r²SCAN+rVV10": -9.0, "r²SCAN": -8.1, "PBEsol": -8.4, "LDA": -8.5, "HSE06": -8.4, "methods_agree_on_the_sign": "yes"}, "the barrier to uniform reversal across the cation planes, in meV per formula unit": {"r²SCAN+rVV10": -11.0, "r²SCAN": -12.5, "PBEsol": -12.2, "LDA": -10.9, "HSE06": -14.1, "methods_agree_on_the_sign": "yes"}, "the barrier on the lowest free path found, in meV per formula unit": {"r²SCAN+rVV10": -6.4, "PBEsol": -6.1, "LDA": -6.3, "HSE06": -7.1, "methods_agree_on_the_sign": "yes among these, but there is no value in r²SCAN"}, "the polarisation that reverses by the tetragonal structure, in μC/cm²": {"r²SCAN+rVV10": 0.6, "r²SCAN": 0.4, "PBEsol": 0.7, "LDA": 0.7, "methods_agree_on_the_sign": "yes"}, "the polarisation that reverses across the cation planes, in μC/cm²": {"r²SCAN+rVV10": -0.1, "r²SCAN": 0.0, "PBEsol": 0.0, "LDA": -0.2, "methods_agree_on_the_sign": "too close to tell"}}, "r²SCAN+rVV10_structure_at_the_top_by_the_tetragonal_structure": {"cell_A": [[10.411, 0.0, 0.0], [0.0, 10.086, 0.0], [0.0, 0.0, 10.097]], "fractional_positions": {"Sc": "0.0067 0.0036 0.0196; 0.5186 0.4961 0.5144", "Hf": "0.0051 0.0119 0.5131; 0.9928 0.2465 0.2593; 0.0031 0.2458 0.7669; 0.0010 0.4994 0.0113; 0.0031 0.5036 0.5087; 0.9907 0.7582 0.2634; 0.9916 0.7556 0.7660; 0.2507 0.9983 0.2562; 0.2431 0.9982 0.7601; 0.2550 0.2410 0.0134; 0.2570 0.2519 0.5161; 0.2351 0.5039 0.7590; 0.2564 0.7466 0.0070; 0.2501 0.7481 0.5030; 0.5046 0.9992 0.0141; 0.5008 0.9990 0.5105; 0.4936 0.2515 0.2703; 0.4907 0.2453 0.7645; 0.5108 0.5054 0.0083; 0.4992 0.7415 0.2603; 0.7416 0.0068 0.2664; 0.7500 0.0053 0.7729; 0.7511 0.2470 0.0128; 0.7491 0.2457 0.5205; 0.7466 0.4999 0.2635; 0.7533 0.4984 0.7587; 0.7610 0.7547 0.0141; 0.7561 0.7463 0.5129", "Nb": "0.2424 0.5059 0.2589; 0.4902 0.7380 0.7522", "O": "0.1471 0.1320 0.1521; 0.0991 0.1511 0.4037; 0.1484 0.1319 0.6476; 0.1075 0.1317 0.8987; 0.0895 0.3860 0.1538; 0.1694 0.4003 0.4026; 0.0950 0.3818 0.6446; 0.1583 0.3806 0.9023; 0.1565 0.6195 0.1328; 0.1013 0.6358 0.3807; 0.1475 0.6305 0.6305; 0.0987 0.6259 0.8838; 0.1024 0.8755 0.1479; 0.1562 0.8933 0.4013; 0.0866 0.8878 0.6498; 0.1595 0.8735 0.8925; 0.3976 0.1231 0.1417; 0.3486 0.1100 0.3944; 0.3966 0.1140 0.6421; 0.3527 0.1044 0.8945; 0.3291 0.3634 0.1761; 0.4149 0.3502 0.4264; 0.3390 0.3566 0.6758; 0.4160 0.3472 0.9286; 0.3988 0.6152 0.1399; 0.3456 0.6121 0.3817; 0.3992 0.6165 0.6396; 0.3515 0.6069 0.8894; 0.3500 0.8695 0.1391; 0.4064 0.8571 0.3988; 0.3364 0.8577 0.6505; 0.4170 0.8501 0.8958; 0.6447 0.1350 0.1428; 0.5988 0.1285 0.3916; 0.6459 0.1179 0.6399; 0.6030 0.1369 0.8937; 0.5849 0.3911 0.1614; 0.6616 0.3802 0.4021; 0.6017 0.3730 0.6593; 0.6629 0.3990 0.9117; 0.6509 0.6307 0.1318; 0.6054 0.6297 0.3849; 0.6482 0.6271 0.6386; 0.5955 0.6437 0.8812; 0.5927 0.8878 0.1622; 0.6578 0.8889 0.4137; 0.5788 0.8737 0.6623; 0.6623 0.8988 0.9177; 0.8912 0.1217 0.1424; 0.8507 0.1239 0.3943; 0.8975 0.1217 0.6448; 0.8549 0.1313 0.8887; 0.8431 0.3760 0.1358; 0.9092 0.3789 0.3836; 0.8500 0.3743 0.6344; 0.9066 0.3789 0.8829; 0.9047 0.6286 0.1325; 0.8521 0.6258 0.3834; 0.9002 0.6240 0.6344; 0.8476 0.6283 0.8835; 0.8417 0.8679 0.1620; 0.9079 0.8696 0.4102; 0.8321 0.8628 0.6617; 0.9073 0.8728 0.9058"}}, "notes_on_the_results": {"doubts": ["In r²SCAN no saddle was found near the free path's top, so it has no value there."]}, "run_times": ["tighter r²SCAN+rVV10 relaxations of the phases in our DFT code, 15 runs (96 atoms): 70 to 196 s each on 8 vCPUs (AMD EPYC, Intel Xeon).", "one route's r²SCAN+rVV10 relaxations and elastic bands in our DFT code, with starts and steps from PET-MAD, 4 runs (96 atoms): 710 to 1,524 s each on 8 vCPUs (AMD EPYC, Intel Xeon).", "a search for paths with PET-MAD, and its r²SCAN+rVV10 saddles in our DFT code, 2 runs (96 atoms): 927 to 1,697 s each on 16 vCPUs (AMD EPYC, Intel Xeon).", "r²SCAN+rVV10 single points in our DFT code, with a search for lower electronic states and Bader charges (96 atoms): 1,089 s on 16 vCPUs (AMD EPYC).", "the phases, bands and saddle relaxed again in r²SCAN, in our DFT code, with steps from PET-MAD (96 atoms): 2,549 s on 8 vCPUs (AMD EPYC).", "tighter r²SCAN relaxations of the phases in our DFT code (96 atoms): 469 s on 8 vCPUs (Intel Xeon).", "r²SCAN single points in our DFT code, with a search for lower electronic states (96 atoms): 439 s on 16 vCPUs (AMD EPYC).", "the phases, bands and saddle relaxed again in PBEsol, in our DFT code, with steps from PET-MAD (96 atoms): 1,364 s on 8 vCPUs (AMD EPYC).", "tighter PBEsol relaxations of the phases in our DFT code (96 atoms): 451 s on 8 vCPUs (Intel Xeon).", "PBEsol single points in our DFT code, with a search for lower electronic states (96 atoms): 146 s on 16 vCPUs (AMD EPYC).", "the phases, bands and saddle relaxed again in LDA, in our DFT code, with steps from PET-MAD (96 atoms): 2,072 s on 8 vCPUs (AMD EPYC).", "tighter LDA relaxations of the phases in our DFT code (96 atoms): 283 s on 8 vCPUs (AMD EPYC).", "LDA single points in our DFT code, with a search for lower electronic states (96 atoms): 154 s on 16 vCPUs (AMD EPYC).", "HSE06 single points in our DFT code, with a search for lower electronic states (96 atoms): 92 s on one H200.", "r²SCAN+rVV10 single points in our DFT code, with a search for lower electronic states and Berry phases (96 atoms): 1,776 s on 16 vCPUs (AMD EPYC).", "r²SCAN single points in our DFT code, with a search for lower electronic states and Berry phases (96 atoms): 1,621 s on 16 vCPUs (AMD EPYC).", "PBEsol single points in our DFT code, with a search for lower electronic states and Berry phases (96 atoms): 358 s on 16 vCPUs (AMD EPYC).", "LDA single points in our DFT code, with a search for lower electronic states and Berry phases (96 atoms): 288 s on 16 vCPUs (AMD EPYC).", "r²SCAN+rVV10 single points in our DFT code, with a search for lower electronic states, 3 runs (96 atoms): 85 to 230 s each on 16 vCPUs (AMD EPYC).", "HSE06 single points in our DFT code, with a search for lower electronic states (96 atoms): 84 s on one H100."]}